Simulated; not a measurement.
{"formula": "In2CrF6", "space_group": "P-1", "property": "Bader charges", "method": {"name": "r²SCAN+U (U = 1 eV on Cr), with Bader's analysis of the density", "program": "our DFT code", "known_error": "In our tests on over 100 crystals, our DFT code's and VASP's mean charges of an element differed by 0.01 e in the median, and by about 0.3 e at most, in perchlorates, where our DFT code's match a calculation with all the electrons."}, "notes": ["A Bader charge is not an oxidation state: in a salt it's usually smaller, and in an alloy it also counts how the atoms share the space.", "Our own script averages the atoms' charges, and gives any maximum of the density on a bond between two like atoms of a non-metal or metalloid to those atoms.", "The remaining notes are on the crystal's structure and ground state.", "In our tests on five chlorides and bromides, the gap in r²SCAN with a U was up to 1.5 eV too narrow. We have tested no fluoride, whose gap may be several eV too narrow.", "r²SCAN+U can choose the wrong magnetic order, or give one to a crystal that really has none."], "values": {"mean_charges_e": {"In": 1.54, "Cr": 1.62, "F": -0.78}, "mean_basin_volumes_Å3": {"In": 18.4, "Cr": 11.1, "F": 14.9}}, "structure": {"cell": {"a": 5.263, "b": 5.101, "c": 5.265, "alpha": 102.16, "beta": 95.75, "gamma": 85.65}, "sites": [["In", "2i", 0.3381, 0.3259, 0.5509], ["Cr", "1a", 0, 0, 0], ["F", "2i", 0.0373, 0.7324, 0.6607], ["F", "2i", 0.1711, 0.2736, 0.8737], ["F", "2i", 0.3687, 0.9448, 0.2792]], "relaxed_in": "r²SCAN+U (U = 1 eV on Cr)", "starting_structure": "a calculated one from the Alexandria database"}, "ground_state": {"method": "r²SCAN+U", "program": "our DFT code", "energy_above_hull_meV_per_atom": 48, "magnetic_order": "antiferromagnetic"}, "run_times": {"this_property": ["Our DFT code, r²SCAN+U single point with Bader charges (18 atoms, 160 k-points, spin-polarised): 39 s on 16 vCPUs (AMD EPYC)."]}}